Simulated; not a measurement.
{"formula": "LiNdTi2O6", "space_group": "Pmc2_1", "property": "piezoelectric response", "method": {"name": "r²SCAN, from the Berry phases and stresses of strained cells, the Born charges and the vibrations at Γ, at 0 K", "program": "our DFT code", "known_error": "In our tests of r²SCAN on three crystals like wurtzite, d₃₃ was 2 to 20% from the measured one, and a soft crystal's coefficients, or those whose electrons' and atoms' parts largely cancel, can be much further off; none of those tests used our PAW files with 4f in the core."}, "notes": ["The coefficients are the independent ones of one domain, in Voigt's notation, with x along a and y in the plane of a and b. e is for a held strain, and d for a free crystal. Both change sign in the inverted crystal.", "The remaining notes are on the crystal's structure and ground state.", "Nd is calculated as trivalent, with its 4f electrons held in the core, so their moment and levels are left out. Its PAW file is pslibrary's, regenerated with an added f projector that was set by agreement with VASP.", "The gap in r²SCAN is usually too narrow, but the 4f levels that are left out, above all Pr's and Tb's, can really lie inside a wide gap, and make the real one narrower still."], "structure": {"cell": {"a": 7.62, "b": 5.329, "c": 5.54}, "sites": [["Li", "2a", 0, 0.2106, 0], ["Nd", "2b", 0.5, 0.2354, 0.0782], ["Ti", "4c", 0.2332, 0.2619, 0.6006], ["O", "2a", 0, 0.1521, 0.6319], ["O", "2b", 0.5, 0.3257, 0.647], ["O", "4c", 0.2135, 0.4439, 0.9342], ["O", "4c", 0.2976, 0.0398, 0.3548]], "relaxed_in": "r²SCAN", "starting_structure": "a calculated one from the Materials Project"}, "values": {"largest_longitudinal_e_C_per_m2": 3.99, "largest_longitudinal_d_pC_per_N": 31.5, "largest_shear_d_pC_per_N": 61.9, "size_of_hydrostatic_d_pC_per_N": 17.5, "largest_longitudinal_g_mV_m_per_N": 88.2, "largest_thickness_coupling_k2_percent": 28.1, "largest_shear_thickness_coupling_k2_percent": 39.0, "largest_clamped_film_e31f_C_per_m2": 2.33, "largest_harvesting_figure_GPa": 14.9, "e_C_per_m2": {"e15": -1.5, "e24": -2.97, "e31": -0.26, "e32": -1.16, "e33": -3.77}, "d_pC_per_N": {"d15": -16.9, "d24": -61.9, "d31": 9.6, "d32": -2.0, "d33": -25.0}, "elastic_constants_GPa": {"C11": 279, "C12": 117, "C13": 108, "C22": 274, "C23": 68.5, "C33": 187, "C44": 47.9, "C55": 88.7, "C66": 88.9}}, "ground_state": {"method": "r²SCAN", "program": "our DFT code", "energy_above_hull_meV_per_atom": 13, "magnetic_order_without_4f_moments": "none"}, "notes_on_the_results": {"notes": ["The longitudinal e is largest in size along (x, y, z) = (0.00, 0.54, 0.84), at −3.99 C/m². Of that, +0.09 comes from the electrons with the atoms held, and −4.08 from the atoms' shifts.", "A plate's most nearly longitudinal thickness vibration has a coupling k² of up to 28.1%, with the plate's normal along (x, y, z) = (0.00, 0.39, 0.92). Along it, the static permittivity with the cell held is 24.5, and the stiffness against stretching is 183 GPa. A shear thickness vibration's k² is up to 39.0%, with the normal along b. Its motion is along (x, y, z) = (0.00, 0.00, 1.00), with an e of 2.97 C/m² in size and a stiffness at zero field of 47.9 GPa. The static permittivity along that normal is 32.5.", "In a film that its substrate holds in the plane, the transverse coefficient e₃₁,f, which is the charge on its faces for a stretch in the plane, is up to 2.33 C/m² in size, with the film's normal along (x, y, z) = (0.21, 0.84, 0.50). With that normal, e₃₁,f is +2.33 C/m² for a stretch along (x, y, z) = (0.44, −0.54, 0.72), against +1.52 for one across that. Of the +2.33, −0.42 comes from the electrons with the atoms held, and +2.75 from the atoms' shifts. The harvesting figure e₃₁,f²/ε is up to 14.9 GPa, with the normal along (x, y, z) = (0.00, 0.47, 0.88), where e₃₁,f is 2.15 C/m² in size and the film's relative permittivity is 35.0.", "In size, the largest longitudinal d is 31.5 pC/N, along (x, y, z) = (0.00, 0.67, 0.74). The largest voltage coefficient g of a plate with electrodes on its faces, which is d over the free crystal's permittivity, both along its normal, is 88.2 mV m/N, along (x, y, z) = (0.00, 0.47, 0.88). The largest shear coefficient of any cut is 61.9 pC/N in size, with the field along b, and the shear in a plane that contains the field. The hydrostatic coefficient, which is the polarisation that an equal pressure on all sides gives, is 17.5 pC/N in size. For a field along the polar axis, in whichever sense gives the larger result, the least of the three principal strain coefficients is −9.6 pC/N."]}, "run_times": {"this_property": ["Our DFT code, r²SCAN DFPT Γ-point phonons, permittivity and Born charges with their ground state (20 atoms, 36 k-points, 144-point k-mesh for the field's response in a reduced basis): 8.4 min on 16 vCPUs (AMD EPYC).", "Our DFT code, r²SCAN single point with Berry-phase polarisation, 7 runs (20 atoms, 100 k-points): 21 to 26 s each on 4 vCPUs (AMD EPYC), summing to 2.8 min.", "Together these used 2.4 vCPU-hours."]}}